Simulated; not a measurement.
{"formula": "SrScCu2", "space_group": "P4/mmm", "property": "Bader charges", "method": {"name": "r²SCAN, with Bader's analysis of the density", "program": "our DFT code", "known_error": "In our tests on over 100 crystals, our DFT code's and VASP's mean charges of an element differed by 0.01 e in the median, and by about 0.3 e at most, in perchlorates, where our DFT code's match a calculation with all the electrons."}, "notes": ["A Bader charge is not an oxidation state: in a salt it's usually smaller, and in an alloy it also counts how the atoms share the space.", "Our own script averages the atoms' charges, and gives any maximum of the density on a bond between two like atoms of a non-metal or metalloid to those atoms.", "Electrons between the atoms, as in an electride, count as an atom's unless the density has a maximum there."], "values": {"mean_charges_e": {"Sr": 1.19, "Sc": 1.48, "Cu": -1.34}, "mean_basin_volumes_Å3": {"Sr": 20.6, "Sc": 12.2, "Cu": 26.0}}, "structure": {"cell": {"a": 3.46, "c": 7.076}, "sites": [["Sr", "1a", 0, 0, 0], ["Sc", "1b", 0, 0, 0.5], ["Cu", "2h", 0.5, 0.5, 0.317]], "relaxed_in": "r²SCAN", "starting_structure": "a calculated one from the Alexandria database"}, "ground_state": {"method": "r²SCAN", "program": "our DFT code", "energy_above_hull_meV_per_atom": 120, "magnetic_order": "none"}, "run_times": {"this_property": ["Our DFT code, r²SCAN single point with Bader charges (4 atoms, 2,560 k-points): 19 s on 4 vCPUs (AMD EPYC)."]}}